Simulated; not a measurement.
{"conductor": "Cu (fcc)", "boundary": "Σ19 (331)[1-10] symmetric tilt boundary", "disorientation_deg": 26.5, "guest": "Ru", "series": ["The resistance that guests add to the Σ19 (331)[1-10] symmetric tilt boundary of Cu (fcc)", "The resistance that Ru adds to conductors' grain boundaries"], "method": "Landauer transmission at zero bias between two semi-infinite perfect crystals, from plane-wave PAW DFT in our DFT code, in r²SCAN, PBEsol and LAK (the meta-GGA of Lebeda, Aschebrock and Kümmel), all on one structure. The junction's potential comes from a slab of 130 atoms, with about 15 Å or more of each crystal, k-points that span 38 Å or more, a Gaussian smearing of 0.1 eV and no search for lower electronic states. Each crystal's potential comes from a bulk run of its own. The plane waves fade out smoothly around 450 eV in r²SCAN, 360 eV in PBEsol and 570 eV in LAK. The conductance per area, G, is averaged over the electrons' energies at 300 K, with the atoms at rest, and is summed over 544 inequivalent k-points in r²SCAN, which the program refined. With G₁ and G₂ the perfect crystals' ballistic conductances, the specific resistance is 1/G − (1/G₁ + 1/G₂)/2, a formula that takes the arriving electrons' directions to be randomised. 1 fΩ m² is 10⁻¹⁵ Ω m². Those sizes and methods are of the cell with 3.59 guests per nm². The clean boundary has the same cutoffs, in its own repeat.", "structure_found_by": "The clean boundary is flat, ordered and at 0 K. 4,883 trials on interatomic potentials, ranked by the learned potential PET-MAD, proposed its forms. r²SCAN relaxed the best in a periodic bicrystal, whose boundaries are about 12 Å apart, and this is the lowest that ended soundly, or the simplest that ties with it. It was then set between two perfect crystals at r²SCAN's lattice, which were held at the offset of that bicrystal's grains, and r²SCAN relaxed the 24 Å between them again, in a slab with about 7 Å or more of each. At 0.9 guests per nm², a learned potential proposed the guest's sites, r²SCAN relaxed 7 of them, and the lowest sound one was taken. Each denser cell starts from that site in a smaller repeat, with no new search, so it needn't be the lowest form at its coverage, and whether it would form wasn't calculated. Every cell was relaxed as a bicrystal with guests at one of its two boundaries, whose grains could part and slide, and then between perfect crystals as the clean one was. The guests are an ordered array, and not a random one. The dilute guest had no moment over 0.1 μB, so no cell has spin.", "tests": "On 15 ordered grain boundaries in 11 conductors, 25 Å of each crystal in the slab changed the resistance by at most 0.5%. Relaxing a region about 10 Å thicker around each of those boundaries changed its resistance by at most 2%. As a second code, SIESTA with TBtrans repeated 200 of our smaller ordered boundaries in PBEsol, on the same structures and by the same formula. Of those, 95 had a guest, and 183 were drawn at random. It gave no result on 2 more. Our DFT code's whole resistance differed from SIESTA's by a median 1.3%, and by at most 20%. In seven null tests, in which the guest was the host's own atom in a shaken supercell, the resistance came within 1.5% of the clean boundary's, and our margin for a real change is twice that. Without the refined run, what the guests add in the main method moved by a median 0.2% of the clean boundary's resistance, and by at most 3%, in 51 cells of 19 cases. A null test at copper's coherent twin was then 3.6% off, so without that run the margin is 7% at a boundary that reflects under a tenth.", "lab_check": "We found no usable measurement of what a known amount of an impurity adds to a boundary's resistance. On elemental metals' clean boundaries this method missed its lab check, as in earlier studies, since real polycrystals resisted up to several times as much.", "the_dilute_site": {"about": "In r²SCAN, PBEsol and RPBE, on r²SCAN's structures, scaled to each method's lattice, at a fixed length and at 0 K. A negative energy favours the boundary over the guest's lowest site in the bulk. In 20 tests, twice the area moved such an energy by about 0.04 eV on average (3 to 6% of the mean size), and by 0.2 eV at most. The lab check above isn't of these energies.", "sort": "in place of Cu", "distance_from_the_boundary's_plane_A": 2.31, "segregation_energy_eV": {"r²SCAN": -0.12, "PBEsol": -0.12, "RPBE": -0.06}}, "by_coverage": [{"guests_per_nm2": 0.9, "guests'_spacing_along_their_rows_and_between_those_A": [10.1, 11.0], "doubts": ["Some of these results are doubtful; see the notes after them."], "results": {"r²SCAN": {"specific_resistance_fOhm_m2": 0.383, "conductance_per_fOhm_m2": 0.8014, "perfect_crystal's_ballistic_conductance_per_fOhm_m2": 1.16, "percent_of_channels_reflected": 30.7, "program's_estimate_of_the_k_sum's_error_in_the_conductance_percent": 0.5}, "PBEsol": {"specific_resistance_fOhm_m2": 0.38, "conductance_per_fOhm_m2": 0.8036, "perfect_crystal's_ballistic_conductance_per_fOhm_m2": 1.16, "percent_of_channels_reflected": 30.5, "program's_estimate_of_the_k_sum's_error_in_the_conductance_percent": 0.5}, "LAK": {"specific_resistance_fOhm_m2": 0.392, "conductance_per_fOhm_m2": 0.7946, "perfect_crystal's_ballistic_conductance_per_fOhm_m2": 1.15, "percent_of_channels_reflected": 31.1, "program's_estimate_of_the_k_sum's_error_in_the_conductance_percent": 0.6}}, "clean_boundary's_specific_resistance_fOhm_m2": {"r²SCAN": 0.255, "PBEsol": 0.252, "LAK": 0.264}, "added_resistance_fOhm_m2": {"r²SCAN": 0.129, "PBEsol": 0.128, "LAK": 0.128}, "added_as_percent_of_the_clean": {"r²SCAN": 50, "PBEsol": 51, "LAK": 49}, "agreement": "All 3 methods with a value have it raise the resistance, by 49% to 51%.", "in_r²SCAN": {"guest's_neighbours_within_1.25_times_its_shortest_bonds_A": {"Cu": [2.55, 2.55, 2.58, 2.58, 2.59, 2.59, 2.62, 2.62, 2.63, 2.63, 2.69, 2.74, 2.74]}, "widening_over_the_clean_boundary_A": 0.0, "grains'_slide_from_the_start_A": 0.01, "largest_change_in_a_distance_under_3.5_A_from_the_start_A": 0.03, "guest's_Bader_charge_e": -0.23}, "notes_on_the_results": {"doubts": ["In r²SCAN and PBEsol and LAK this cell or the clean one lacks the second, refined self-consistent run, so their difference is less sure."]}}, {"guests_per_nm2": 3.59, "guests'_spacing_along_their_rows_and_between_those_A": [2.5, 11.0], "doubts": ["Some of these results are doubtful; see the notes after them."], "results": {"r²SCAN": {"specific_resistance_fOhm_m2": 0.529, "conductance_per_fOhm_m2": 0.7178, "perfect_crystal's_ballistic_conductance_per_fOhm_m2": 1.16, "percent_of_channels_reflected": 38.0, "program's_estimate_of_the_k_sum's_error_in_the_conductance_percent": 0.5}, "PBEsol": {"specific_resistance_fOhm_m2": 0.523, "conductance_per_fOhm_m2": 0.7213, "perfect_crystal's_ballistic_conductance_per_fOhm_m2": 1.16, "percent_of_channels_reflected": 37.7, "program's_estimate_of_the_k_sum's_error_in_the_conductance_percent": 0.5}, "LAK": {"specific_resistance_fOhm_m2": 0.538, "conductance_per_fOhm_m2": 0.7126, "perfect_crystal's_ballistic_conductance_per_fOhm_m2": 1.16, "percent_of_channels_reflected": 38.4, "program's_estimate_of_the_k_sum's_error_in_the_conductance_percent": 0.5}}, "clean_boundary's_specific_resistance_fOhm_m2": {"r²SCAN": 0.255, "PBEsol": 0.252, "LAK": 0.264}, "added_resistance_fOhm_m2": {"r²SCAN": 0.275, "PBEsol": 0.271, "LAK": 0.275}, "added_as_percent_of_the_clean": {"r²SCAN": 108, "PBEsol": 108, "LAK": 104}, "agreement": "All 3 methods with a value have it raise the resistance, by 104% to 108%.", "in_r²SCAN": {"guest's_neighbours_within_1.25_times_its_shortest_bonds_A": {"Ru": [2.53, 2.53], "Cu": [2.62, 2.62, 2.64, 2.64, 2.66, 2.66, 2.66, 2.66, 2.72, 2.72, 2.76]}, "widening_over_the_clean_boundary_A": 0.04, "grains'_slide_from_the_start_A": 0.07, "largest_change_in_a_distance_under_3.5_A_from_the_start_A": 0.14, "guest's_Bader_charge_e": -0.15}, "notes_on_the_results": {"doubts": ["In r²SCAN and PBEsol and LAK this cell or the clean one lacks the second, refined self-consistent run, so their difference is less sure."]}}], "the_boundary": {"about": "In r²SCAN, for the clean boundary in the periodic bicrystal. A bond joins atoms within 3.05 Å. An atom is disturbed if its neighbours lie, as a root mean square, over a tenth of the shortest bond from their places in either grain.", "lattice_constants_A": [3.576, 3.576, 3.576], "energy_J_m2": 0.893, "excess_volume_A3_per_A2": 0.22, "repeat's_area_A2": 27.9, "the_boundary's_plane_is": "a glide plane", "disturbed_atoms_per_nm2": 43.1, "net_bonds_missing_per_nm2": 21.5, "shortest_distances_A": {"bicrystal": {"Cu–Cu": 2.39}, "bulk": {"Cu–Cu": 2.53}}}, "structure_at_3.59_guests_per_nm2": {"guest's_place_among_the_atoms_between_counted_from_0": 23, "repeat_in_the_plane_A": [[2.5284, 0.0, 0.0], [0.0, 11.0209, 0.0]], "lower_crystal": {"fills_the_heights_below_A": -0.317, "vectors_A": [[-2.5284, 0.0, 0.0], [-1.2642, -5.5105, 0.0], [1.2642, 2.0302, 0.8203]], "atoms_A": [["Cu", -0.002, 2.735, 5.836]]}, "atoms_between_A": [["Cu", 1.263, 10.567, 0.091], ["Cu", -0.002, 5.054, 0.09], ["Cu", -0.001, 1.569, 0.914], ["Cu", 1.263, 7.09, 0.906], ["Cu", 1.263, 3.595, 1.729], ["Cu", -0.001, 9.124, 1.731], ["Cu", -0.001, 5.638, 2.537], ["Cu", 1.263, 0.123, 2.561], ["Cu", 1.263, 7.682, 3.359], ["Cu", -0.001, 2.135, 3.382], ["Cu", -0.001, 9.712, 4.21], ["Cu", 1.264, 4.172, 4.171], ["Cu", 1.264, 0.683, 5.056], ["Cu", 0.0, 6.232, 4.972], ["Cu", 1.264, 8.28, 5.82], ["Cu", 0.0, 2.698, 5.834], ["Cu", 1.264, 4.76, 6.573], ["Cu", 0.0, 10.274, 6.734], ["Cu", 0.0, 6.821, 7.395], ["Cu", 1.264, 1.259, 7.56], ["Cu", 0.0, 3.326, 8.227], ["Cu", 1.264, 8.806, 8.341], ["Cu", 1.264, 5.35, 8.959], ["Ru", 0.0, 10.877, 9.427], ["Cu", 0.0, 7.218, 9.883], ["Cu", 1.264, 2.08, 10.003], ["Cu", 0.0, 4.105, 10.625], ["Cu", 1.264, 9.049, 10.851], ["Cu", 1.264, 6.022, 11.668], ["Cu", 1.264, 0.439, 11.761], ["Cu", 1.264, 3.764, 12.666], ["Cu", 0.0, 9.61, 12.836], ["Cu", 1.265, 7.593, 13.457], ["Cu", 0.0, 1.833, 13.461], ["Cu", 0.001, 5.468, 14.065], ["Cu", 1.265, 10.972, 14.415], ["Cu", 1.265, 3.408, 15.072], ["Cu", 0.001, 8.922, 15.194], ["Cu", 1.265, 6.841, 15.853], ["Cu", 0.001, 1.413, 15.986], ["Cu", 0.001, 4.851, 16.68], ["Cu", 1.265, 10.38, 16.816], ["Cu", 0.001, 8.301, 17.57], ["Cu", 1.265, 2.858, 17.578], ["Cu", 1.265, 6.282, 18.348], ["Cu", 0.001, 0.818, 18.423], ["Cu", 0.001, 4.285, 19.2], ["Cu", 1.265, 9.775, 19.219], ["Cu", 1.265, 2.259, 20.041], ["Cu", 0.001, 7.734, 20.017], ["Cu", 0.001, 0.21, 20.858], ["Cu", 1.265, 5.72, 20.84], ["Cu", 1.265, 9.19, 21.667], ["Cu", 0.001, 3.696, 21.674], ["Cu", 0.001, 7.163, 22.487], ["Cu", 1.265, 1.658, 22.492], ["Cu", 1.265, 5.138, 23.309], ["Cu", 0.001, 10.644, 23.309]], "upper_crystal": {"fills_the_heights_above_A": 23.716, "vectors_A": [[2.5284, 0.0, 0.0], [1.2642, 5.5105, 0.0], [-1.2642, -2.0302, 0.8203]], "atoms_A": [["Cu", 0.001, 8.325, 17.564]]}}, "run_times": ["r²SCAN relaxation between two leads, in our DFT code (94 atoms): 16 s on one H200.", "r²SCAN relaxation of a bicrystal and its third vector, in our DFT code, 2 runs (224 atoms): 126 to 346 s each on 32 vCPUs (AMD EPYC, AMD EPYC 9755).", "r²SCAN relaxation between two leads, in our DFT code, in which at least one calculation stopped for want of memory: 482 s on 32 vCPUs (AMD EPYC).", "r²SCAN relaxation between two leads, in our DFT code (376 atoms): 47 s on one H100.", "r²SCAN transmission in our DFT code (520 atoms): 685 s on one H100.", "PBEsol transmission in our DFT code (520 atoms): 593 s on one H100.", "LAK transmission in our DFT code (520 atoms): 1,912 s on one H100.", "r²SCAN transmission in our DFT code, 2 runs (130 atoms): 806 to 862 s each on 32 vCPUs (AMD EPYC, Intel Xeon).", "PBEsol transmission in our DFT code, 2 runs (130 atoms): 418 to 997 s each on 32 vCPUs (AMD EPYC).", "LAK transmission in our DFT code, 2 runs (130 atoms): 1,317 to 2,064 s each on 32 vCPUs (Intel Xeon).", "r²SCAN relaxation of a bicrystal and its third vector, in our DFT code, 2 runs (56 atoms): 52 to 109 s each on 16 vCPUs (AMD EPYC 9755, Intel Xeon).", "r²SCAN relaxation between two leads, in our DFT code (94 atoms): 122 s on 32 vCPUs (AMD EPYC)."]}